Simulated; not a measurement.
{"formula": "Sc3CrMn8", "space_group": "P1", "property": "electric field gradients and quadrupole couplings", "method": {"name": "r²SCAN", "program": "dft", "known_error": "In our tests on 74 crystals, none a known magnet or with a U, 83 quadrupole couplings lay typically 10% from the measured ones, but small ones can be far off, and in four salts with nearly degenerate d orbitals Fe's Mössbauer splittings were mostly 1.6 to 3 times too large."}, "notes": ["The gradients are for atoms at rest. Vzz is the tensor's principal value of largest size. A coupling is the size of eQVzz/h, for the isotope's tabulated quadrupole moment Q (Stone, IAEA, INDC(NDS)-0833, 2021). A site's number counts its element's sites in the structure's order.", "The gradients are those of the magnetic state, whose order, uneven filling of the orbitals or slight distortion can give a site a gradient or an asymmetry that the structure's symmetry forbids. Where it makes a site's atoms differ, the largest is given. An NQR line leaves out the hyperfine field of that order, which would split it.", "The remaining notes are on the crystal's structure and ground state.", "r²SCAN puts the magnetic metals Cr, Fe and Co too low in energy beside many of their compounds, so one that has been made can seem unstable, most of all where that element is among its competing phases.", "A non-collinear magnetic order, of which none was calculated, may be lower.", "r²SCAN can give a metal moments that are too large, or that the real one lacks, and can choose the wrong order.", "r²SCAN's large moments on Mn made several metals' volumes over 5% too large in our tests."], "caution": "Some of these results are doubtful; see the notes after them.", "structure": {"cell": {"a": 5.2, "b": 5.221, "c": 9.002, "alpha": 89.89, "beta": 73.26, "gamma": 60.46}, "sites": [["Sc", "1a", 0, 0, 0], ["Sc", "1a", 0.0102, 0.4885, 0.4849], ["Sc", "1a", 0.252, 0.868, 0.6202], ["Cr", "1a", 0.2743, 0.3792, 0.1075], ["Mn", "1a", 0.1213, 0.9122, 0.3088], ["Mn", "1a", 0.1285, 0.4257, 0.8103], ["Mn", "1a", 0.6056, 0.9566, 0.296], ["Mn", "1a", 0.6091, 0.9313, 0.812], ["Mn", "1a", 0.6199, 0.4374, 0.3088], ["Mn", "1a", 0.6243, 0.4386, 0.802], ["Mn", "1a", 0.6456, 0.1754, 0.5564], ["Mn", "1a", 0.6549, 0.6747, 0.0581]], "relaxed_in": "r²SCAN", "starting_structure": "a calculated one from the Alexandria database"}, "values": {"sites": {"Sc1": {"Vzz_1e21_V_per_m2": -0.53, "asymmetry": 0.86, "Vzz_axis": "at 72° to its shortest bond (to Mn)", "isotope": "45Sc", "quadrupole_coupling_size_MHz": 2.82, "highest_NQR_line_MHz": 0.556}, "Sc2": {"Vzz_1e21_V_per_m2": -1.26, "asymmetry": 0.33, "Vzz_axis": "at 74° to its shortest bond (to Mn)", "isotope": "45Sc", "quadrupole_coupling_size_MHz": 6.68, "highest_NQR_line_MHz": 1.42}, "Sc3": {"Vzz_1e21_V_per_m2": -1.11, "asymmetry": 0.06, "Vzz_axis": "at 78° to its shortest bond (to Mn)", "isotope": "45Sc", "quadrupole_coupling_size_MHz": 5.92, "highest_NQR_line_MHz": 1.27}, "Cr": {"Vzz_1e21_V_per_m2": -1.09, "asymmetry": 0.11, "isotope": "53Cr", "quadrupole_coupling_size_MHz": 3.96, "highest_NQR_line_MHz": 1.98}, "Mn1": {"Vzz_1e21_V_per_m2": -3.2, "asymmetry": 0.5, "isotope": "55Mn", "quadrupole_coupling_size_MHz": 25.5, "highest_NQR_line_MHz": 7.32}, "Mn2": {"Vzz_1e21_V_per_m2": -2.87, "asymmetry": 0.15, "isotope": "55Mn", "quadrupole_coupling_size_MHz": 22.9, "highest_NQR_line_MHz": 6.83}, "Mn3": {"Vzz_1e21_V_per_m2": 3.17, "asymmetry": 0.67, "isotope": "55Mn", "quadrupole_coupling_size_MHz": 25.3, "highest_NQR_line_MHz": 7.06}, "Mn4": {"Vzz_1e21_V_per_m2": -2.33, "asymmetry": 0.48, "isotope": "55Mn", "quadrupole_coupling_size_MHz": 18.6, "highest_NQR_line_MHz": 5.35}, "Mn5": {"Vzz_1e21_V_per_m2": -3.37, "asymmetry": 0.41, "isotope": "55Mn", "quadrupole_coupling_size_MHz": 26.9, "highest_NQR_line_MHz": 7.82}, "Mn6": {"Vzz_1e21_V_per_m2": -2.61, "asymmetry": 0.3, "isotope": "55Mn", "quadrupole_coupling_size_MHz": 20.8, "highest_NQR_line_MHz": 6.13}, "Mn7": {"Vzz_1e21_V_per_m2": -2.07, "asymmetry": 0.5, "isotope": "55Mn", "quadrupole_coupling_size_MHz": 16.5, "highest_NQR_line_MHz": 4.74}, "Mn8": {"Vzz_1e21_V_per_m2": -3.82, "asymmetry": 0.62, "isotope": "55Mn", "quadrupole_coupling_size_MHz": 30.5, "highest_NQR_line_MHz": 8.59}}}, "ground_state": {"method": "r²SCAN", "program": "dft", "energy_above_hull_meV_per_atom": 58, "magnetic_order": "antiferromagnetic"}, "notes_on_the_results": {"notes": ["At Cr, Mn1, Mn2, Mn3, Mn4, Mn5, Mn6, Mn7 and Mn8, a coarser mesh of k-points may change the gradient by up to a quarter, or by 0.04 × 10²¹ V/m² where it is small.", "Where the asymmetry is near 1, Vzz's sign and axis say little.", "The remaining notes are on the crystal's structure and ground state.", "The crystal's relaxation began in space group R3m with 12 atoms in the primitive cell, and didn't keep that symmetry."]}, "run_times": {"this_property": ["r²SCAN single point with electric field gradients, 2 runs (24 atoms, spin-polarised): 7.4 min (240 k-points) and 17 min (432 k-points) on 16 vCPUs."]}}